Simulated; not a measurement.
{"formula": "Rb3CaNi2F9", "space_group": "P-3m1", "property": "orbital make-up of the electronic states", "method": {"name": "r²SCAN+U (U = 2.4 eV on Ni), with Löwdin's projections of the states", "program": "our DFT code", "known_error": "In our tests on eleven compounds of Cr to Ni, VASP's U, which acts on other orbitals than our DFT code's, gave the d states 1 to 9 points more of the valence edge, in one made the lowest empty state another band's, and moved the d states' centre up by up to 0.4 eV and the anion's p down by up to 0.6 in the five where those were compared, while another choice of orbitals often changes a share by 10 to 60% of itself."}, "notes": ["Our DFT code projects the states on free atoms' orbitals, made orthogonal by Löwdin's method, and our own script averages over energy, so counts and shares are approximate.", "A shell's centre is the mean energy of the middle 80% of its filled states, over all its element's atoms, and its marks are the means around their 10% and 90% points. Its count includes its share of the bonds, so a formally empty shell has one too.", "What a shell has below the lowest energy that is counted, as in the 2s bands of N, O and F, is left out, so its count can be short.", "Energies are from the valence-band top, and states are counted down to −12 eV, or −17 for Rb 4p. A shell may have gaps between its marks, so its centre is a mean and needn't be a level. Weight in a distant band can pull a mark far out, and the centre too.", "The U lowers the filled states of the shell that it acts on and raises the empty ones, so these figures depend on its size.", "The shares of the highest filled and the lowest empty state are means over any states that are degenerate with them. Those within 0.3 eV can differ, since a flatter band nearby can outweigh that state.", "The rest of the states lies in shells that aren't named, such as most elements' outer s, or in no orbital, as between the atoms. Most metals' empty p shells aren't projected on, so their neighbours' counts and shares take in part of that weight.", "The empty d shell of Ca is projected on for the shares, and not for the counts.", "The d shell of Ca is wide enough to take in part of the neighbours' states, so its weight in the filled states can be too high.", "These states are calculated without spin–orbit coupling, which would split Rb 4p.", "The remaining notes are on the crystal's structure and ground state.", "In our tests on five chlorides and bromides, the gap in r²SCAN with a U was up to 1.5 eV too narrow. We have tested no fluoride, whose gap may be several eV too narrow.", "r²SCAN+U can choose the wrong magnetic order, or give one to a crystal that really has none."], "structure": {"cell": {"a": 5.921, "c": 7.28}, "sites": [["Rb", "1a", 0, 0, 0], ["Rb", "2d", "1/3", "2/3", 0.3252], ["Ca", "1b", 0, 0, 0.5], ["Ni", "2d", "1/3", "2/3", 0.842], ["F", "3e", 0.5, 0, 0], ["F", "6i", 0.1753, 0.8247, 0.6799]], "relaxed_in": "r²SCAN+U (U = 2.4 eV on Ni)", "starting_structure": "a calculated one from the Alexandria database"}, "values": {"filled_shells": {"Rb 4p": {"electrons_per_atom": 6.0, "centre_eV": -7.67, "lower_mark_eV": -7.8, "upper_mark_eV": -7.2}, "Ni 3d": {"electrons_per_atom": 8.1, "centre_eV": -1.37, "lower_mark_eV": -4.1, "upper_mark_eV": 0.0}, "F 2p": {"electrons_per_atom": 5.8, "centre_eV": -2.17, "lower_mark_eV": -3.7, "upper_mark_eV": -0.9}}, "shares_within_0.3_eV_of_the_valence_band_top_percent": {"Ni 3d": 75, "F 2p": 24, "the rest": 1}, "shares_within_0.3_eV_of_the_conduction_band_bottom_percent": {"Ni 3d": 89, "F 2p": 8, "Ca 3d": 1, "the rest": 3}, "shares_of_the_highest_filled_state_percent": {"Ni 3d": 74, "F 2p": 26}, "shares_of_the_lowest_empty_state_percent": {"Ni 3d": 88, "F 2p": 6, "Ca 3d": 1, "the rest": 5}}, "ground_state": {"method": "r²SCAN+U", "program": "our DFT code", "energy_above_hull_meV_per_atom": 2, "magnetic_order": "antiferromagnetic"}, "notes_on_the_results": {"notes": ["The highest energy at which Rb 4p holds most of the states is −7.38 eV, and the next band begins 2.65 eV above that."]}, "run_times": {"this_property": ["Our DFT code, r²SCAN+U single point with density of states, 2 runs (15 atoms, 100 k-points, 968-point k-mesh for the density of states, spin-polarised): 28 to 90 s each on 16 vCPUs.", "Of these, the runs added for the analysis of the shells (methods run: r²SCAN+U) used 7.5 vCPU-minutes.", "Of these, the runs added for the analysis of the band edges (methods run: r²SCAN+U) used 24 vCPU-minutes.", "A calculation may also rest on runs that weren't added for it."]}}